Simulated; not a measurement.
{"formula": "C14H15Cl2NS", "space_group": "P-1", "property": "refractive index and optical absorption", "method": {"name": "r²SCAN+rVV10 by independent particles, moved to HSE06's gap, without excitons, local fields, phonons or spin–orbit coupling", "program": "dft", "known_error": "In our tests on three crystals of molecules or rare-gas atoms the refractive index was 6 to 9% too high, partly because their relaxed cells are denser than the measured ones."}, "notes": ["Local fields, which are strong in a molecule or a molecular ion, would lower the index most along its bonds, and can halve the birefringence.", "The onsets rest on HSE06's gap, which is too narrow in such crystals, and leave out excitons, which lower a real edge and so take back much of that error, or reverse it. In our two tests, that gap lay 0.3 and 0.4 eV above the measured edge of absorption.", "Coordinates of k are in the reciprocal axes of the conventional cell.", "The remaining notes are on the crystal's structure and ground state.", "In a crystal of molecules, the gap in r²SCAN+rVV10 was typically 35 to 45% narrower than by G₀W₀ in our tests."], "values": {"refractive_index_at_long_wavelengths": 1.77, "electronic_permittivity": 3.13, "refractive_index_at_589_nm": 1.81, "refractive_index_at_589_nm_by_polarisation": {"at 50° from a": 1.66, "at 51° from b": 1.84, "at 36° from c": 1.91}, "birefringence_at_long_wavelengths": 0.219, "birefringence_at_589_nm": 0.243, "abbe_number": 28, "onset_of_direct_absorption_at_1_per_μm_eV": 4.51, "onset_above_band_gap_eV": 0.11, "onset_of_direct_absorption_at_10_per_μm_eV": 5.02, "direct_absorption_at_589_nm_per_μm": 0, "efficiency_of_an_ideal_solar_cell_0.5_μm_thick_by_direct_absorption_percent": 0.0}, "structure": {"cell": {"a": 7.103, "b": 9.616, "c": 10.624, "alpha": 80.91, "beta": 77.07, "gamma": 74.45}, "sites": [["C", "2i", 0.0241, 0.0515, 0.2824], ["C", "2i", 0.0428, 0.8359, 0.6376], ["C", "2i", 0.0881, 0.1812, 0.4362], ["C", "2i", 0.132, 0.5069, 0.681], ["C", "2i", 0.2139, 0.9605, 0.2733], ["C", "2i", 0.201, 0.3498, 0.7356], ["C", "2i", 0.2237, 0.6091, 0.85], ["C", "2i", 0.241, 0.3434, 0.8687], ["C", "2i", 0.2476, 0.7376, 0.6244], ["C", "2i", 0.2515, 0.461, 0.9224], ["C", "2i", 0.2795, 0.093, 0.4268], ["C", "2i", 0.2995, 0.4257, 0.048], ["C", "2i", 0.3281, 0.2805, 0.0874], ["C", "2i", 0.3423, 0.9833, 0.3449], ["H", "2i", -0.0215, 0.5539, 0.7249], ["H", "2i", 0.0362, 0.2649, 0.5021], ["H", "2i", 0.0735, 0.6768, 0.8776], ["H", "2i", 0.0851, 0.2947, 0.7352], ["H", "2i", 0.1467, 0.5148, 0.576], ["H", "2i", 0.2598, 0.8725, 0.2124], ["H", "2i", 0.2996, 0.7084, 0.525], ["H", "2i", 0.3117, 0.5034, 0.1077], ["H", "2i", 0.3306, 0.6645, 0.8658], ["H", "2i", 0.3365, 0.298, 0.671], ["H", "2i", 0.3527, 0.7876, 0.6501], ["H", "2i", 0.362, 0.2235, 0.1788], ["H", "2i", 0.3784, 0.1103, 0.4838], ["H", "2i", 0.4119, 0.5368, 0.6836], ["H", "2i", 0.4919, 0.9147, 0.3356], ["N", "2i", 0.2601, 0.5952, 0.7082], ["S", "2i", 0.2953, 0.1873, 0.9719], ["Cl", "2i", 0.1317, 0.9805, 0.8094], ["Cl", "2i", 0.3079, 0.5603, 0.3427]], "relaxed_in": "r²SCAN+rVV10", "starting_structure": "a measured one from the Crystallography Open Database"}, "ground_state": {"method": "r²SCAN+rVV10", "program": "dft", "energy_above_hull_meV_per_atom": 169, "magnetic_order": "none"}, "notes_on_the_results": {"notes": ["Every transition is moved up by 0.82 eV, which makes the least direct gap 4.48 eV, as in HSE06. The band gap in HSE06 is 4.39 eV, and without phonons nothing is absorbed between the two.", "The transition across r²SCAN+rVV10's least direct gap, at a point near k = (0.35, 0.43, 0.52), is forbidden or nearly so: its Kane energy 2|p|²/m is under 0.01 eV. The first transition at that point whose mean Kane energy is 1 eV or more lies 0.95 eV higher.", "Some polarisation reaches 1 per μm at 4.49 eV, and at 4.97 eV all of them do, a spread of 0.48 eV. The first polarisation lies at 35° from b and the last at 27° from a, 79° apart. In between, the strongest absorption falls back to 1.4 per μm, at 4.62 eV.", "Up to 11 eV, the mean ε₂, smoothed by 0.1 eV, has peaks of 4.7 at 6.0 eV, 1.4 at 6.8 eV and 1.6 at 7.6 eV.", "The remaining notes are on the crystal's structure and ground state.", "Its volume ends 6% smaller than in the measured structure from which it began. The calculation leaves out thermal and zero-point expansion."]}, "run_times": {"this_property": ["HSE06 single point with band energies (66 atoms, 12 k-points, bands at 7 k-points): 42 s on 32 vCPUs (Intel Xeon).", "r²SCAN+rVV10 single point with independent-particle optics (66 atoms, 24 k-points, 258 bands, k·p interpolation between the k-points): 40 s on 16 vCPUs (Intel Xeon).", "r²SCAN+rVV10 single point with independent-particle optics (66 atoms, 24 k-points, 1 k-point for the optics, 101 empty bands): 29 s on 16 vCPUs (Intel Xeon).", "Together these used 41 vCPU-minutes."]}}